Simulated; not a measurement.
{"formula": "SnGeVO6", "space_group": "P4_2nm", "property": "refractive index and optical absorption", "method": {"name": "r²SCAN+U by independent particles, moved to HSE06's gap, without excitons, local fields, phonons or spin–orbit coupling", "program": "dft", "known_error": "We have no test on magnets, and in our tests on 54 other crystals with direct gaps over 1.2 eV, it missed the refractive index measured below the gap by 3% on average."}, "notes": ["In a magnet one shift for all transitions is crude, and those within an ion's own shell, which colour many such crystals, are missing.", "The onsets share the error of HSE06's gap. In our tests on seven magnetic oxides of Ti or V, HSE06's gap was 0.9 to 2.2 eV wider than the measured one.", "Coordinates of k are in the reciprocal axes of the conventional cell.", "The remaining notes are on the crystal's structure and ground state.", "r²SCAN+U can choose the wrong magnetic order, or give one to a crystal that really has none.", "A U can give moments to a compound with one d electron that really has none, as it does the metal SrVO₃, and VO₂, whose ions really pair."], "structure": {"cell": {"a": 4.534, "c": 9.077}, "sites": [["Sn", "2a", 0, 0, 0], ["Ge", "2a", 0, 0, 0.3342], ["V", "2a", 0, 0, 0.6663], ["O", "4c", 0.1835, 0.1835, 0.4981], ["O", "4c", 0.2012, 0.2012, 0.178], ["O", "4c", 0.2051, 0.2051, 0.8273]], "relaxed_in": "r²SCAN+U (U = 1 eV on V)", "starting_structure": "a calculated one from the Alexandria database"}, "values": {"refractive_index_at_long_wavelengths": 2.15, "electronic_permittivity": 4.62, "refractive_index_at_589_nm": 2.22, "refractive_index_at_589_nm_by_polarisation": {"across c": 2.19, "along c": 2.29}, "birefringence_at_long_wavelengths": 0.096, "birefringence_at_589_nm": 0.1, "abbe_number": 21, "onset_of_direct_absorption_at_1_per_μm_eV": 3.96, "onset_above_band_gap_eV": 0.83, "onset_of_direct_absorption_at_10_per_μm_eV": 4.19, "direct_absorption_at_589_nm_per_μm": 0, "efficiency_of_an_ideal_solar_cell_0.5_μm_thick_by_direct_absorption_percent": 0.9}, "ground_state": {"method": "r²SCAN+U", "program": "dft", "energy_above_hull_meV_per_atom": 23, "magnetic_order": "antiferromagnetic"}, "notes_on_the_results": {"notes": ["Every transition is moved up by 1.57 eV, which makes the least direct gap 3.28 eV, as in HSE06. The band gap in HSE06 is 3.13 eV, and without phonons nothing is absorbed between the two.", "The transition across r²SCAN+U's least direct gap, at a point near k = (0.31, 0.31, 0), is forbidden or nearly so: its Kane energy 2|p|²/m is under 0.01 eV. No transition at that point up to 3.0 eV higher has a mean Kane energy of 1 eV.", "Direct absorption that is under 1 per μm, but can still matter in a thick piece, begins at the least direct gap of 3.28 eV.", "The polarisations' onsets lie close together: their spread, from where one reaches 1 per μm to where all do, is 0.05 eV.", "Up to 10 eV, the mean ε₂, smoothed, has peaks of 4.4 at 5.2 eV and 4.9 at 7.9 eV.", "Sunlight (AM1.5G) offers 1.2 mA/cm² above the band gap of 3.13 eV, of which a film 500 nm thick on a mirror, with no reflection at its front, absorbs 0.3 by direct transitions. With only the radiative loss of a perfect absorber with that gap, a film's efficiency would be 0.9%."]}, "run_times": {"this_property": ["HSE06 single point with band energies (18 atoms, 75 k-points, bands at 8 k-points, spin-polarised): 1.8 min on 16 vCPUs (AMD EPYC).", "r²SCAN+U single point with independent-particle optics, 2 runs (18 atoms, 192 k-points, spin-polarised): 33 s (1 k-point for the optics, 35 empty bands) and 12 min (56 empty bands) on 16 vCPUs (AMD EPYC).", "Together these used 3.9 vCPU-hours."]}}